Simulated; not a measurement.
{"formula": "Ba2CuIrO6", "space_group": "I4/mmm", "property": "relaxed structure and formation energy", "method": {"name": "r²SCAN", "program": "dft", "known_error": "On oxides and halides in our tests, it missed measured formation enthalpies by 0.07 eV per atom and volumes by 1% on average. Its competing phases and elements may have used any of our builds. Put on one zero, their energies agreed within 0.13 meV per atom in nine of ten, but about one magnetic run in fifty ended in another state."}, "notes": ["A learned potential took the relaxation's first steps, and DFT finished it. No distortion of lower symmetry was looked for, except any that an order of spins or orbitals brings, so the crystal may be unstable against one.", "The values with spin–orbit coupling rest on a further run, with no atom moved and the spins started along c. All the others leave it out.", "The hull is built from a list of measured and predicted phases of these elements, in the same method. Most of those were relaxed by a learned potential and then loosely by DFT, which in a few left the potential's cell as it was.", "In our tests the cohesive energies of 22 transition metals missed by 0.4 eV per atom on average, and a compound carries its elements' errors in proportion.", "A label such as O1 counts that element's sites, in the structure's order.", "The formation energy is relative to bcc Ba, fcc Cu, fcc Ir and O₂ molecules.", "Our list of phases has no other structure of this formula, so none was compared.", "Its gap is called direct or indirect in the zone of the magnetic cell, which is twice as large as the crystal's primitive cell and folds its bands.", "The magnetic orders were compared without spin–orbit coupling, which is strong on Ir, and can change which is lowest.", "r²SCAN can choose the wrong magnetic order, or give one to a crystal that really has none."], "caution": "Some of these results are doubtful; see the notes after them.", "values": {"formation_energy_eV_per_atom": -1.793, "energy_above_hull_meV_per_atom": 14, "cohesive_energy_eV_per_atom": 5.01, "band_gap_eV": 0.47, "gap_is_direct": false, "least_direct_gap_eV": 0.57, "density_g_per_cm3": 7.83, "volume_Å3_per_atom": 13.28, "magnetic_order": "antiferromagnetic", "kind_of_order_is_decided_in_this_method": true, "net_moment_μB_per_formula_unit": 0.0, "formation_energy_with_spin_orbit_eV_per_atom": -1.802, "band_gap_with_spin_orbit_eV": 0.4, "dimensions_of_bonding": 3, "is_polar": false, "nearest_neighbours_Å": {"Ir–O": 1.93, "Cu–O": 1.98, "Ba–O": 2.78}, "neighbours": {"Ba": "12 O (4 at 2.78 and 8 at 2.92 Å) [BaO₁₂ cuboctahedron]", "Cu": "6 O (4 at 1.98 and 2 at 2.39 Å) [CuO₆ octahedron, uneven bonds]", "Ir": "6 O (2 at 1.93 and 4 at 1.95 Å) [IrO₆ octahedron]", "O1": "1 Ir at 1.93 Å, 1 Cu at 2.39 Å (Ir–O–Cu 180°) and 4 Ba at 2.78 Å", "O2": "1 Ir at 1.95 Å, 1 Cu at 1.98 Å (Ir–O–Cu 180°) and 4 Ba at 2.92 Å"}, "shortest_distances_of_other_pairs_Å": {"Ba–Cu": 3.51, "Ba–Ir": 3.51, "Ba–Ba": 3.92, "Cu–Ir": 3.92}, "lowest_mixture_of_other_formulas": [{"formula": "Ba2IrO5", "space_group": "Pnma", "share_of_atoms": 0.8, "formation_energy_eV_per_atom": -2.066, "structure_is_from": "Alexandria"}, {"formula": "CuO", "space_group": "C2/c", "share_of_atoms": 0.2, "formation_energy_eV_per_atom": -0.771, "structure_is_from": "the Materials Project"}], "energy_above_that_mixture_meV_per_atom": 14}, "structure": {"cell": {"a": 5.548, "c": 8.625}, "sites": [["Ba", "4d", 0, 0.5, 0.25], ["Cu", "2a", 0, 0, 0], ["Ir", "2b", 0, 0, 0.5], ["O", "4e", 0, 0, 0.2766], ["O", "8h", 0.2517, 0.2517, 0]], "relaxed_in": "r²SCAN", "before_relaxation": {"source": "a calculated one from the Alexandria database", "space_group": "I4/mmm", "cell": {"a": 5.686, "c": 8.546}, "sites": [["Ba", "4d", 0, 0.5, 0.25], ["Cu", "2a", 0, 0, 0], ["Ir", "2b", 0, 0, 0.5], ["O", "4e", 0, 0, 0.2705], ["O", "8h", 0.2557, 0.2557, 0]]}}, "notes_on_the_results": {"notes": ["Through its 12 O, Ba shares faces with 6 Ba, 4 Cu and 4 Ir, and corners with 12 Ba. Through its 6 O, Cu shares faces with 8 Ba, and corners with 6 Ir. Through its 6 O, Ir shares faces with 8 Ba, and corners with 6 Cu.", "Without a U, the gap in r²SCAN of a compound with moments on an open d shell can be several times too narrow."]}, "run_times": {"relaxation_and_ground_state": ["The learned potential PET-MAD, first guess at the structure, which DFT may not use (10 atoms): 12 s on 4 vCPUs (Intel Xeon).", "r²SCAN single point, 8 runs: from 11 s (10 atoms, 128 k-points, light settings) to 44 s (20 atoms, 64 k-points, spin-polarised, light settings) on 4 vCPUs (Intel Xeon), summing to 3.7 min.", "r²SCAN single point, 6 runs (spin-polarised): from 10 s (20 atoms, 64 k-points, light settings) to 71 s (20 atoms, 500 k-points) on 16 vCPUs (Intel Xeon), summing to 3.0 min.", "r²SCAN relaxation, 2 runs (spin-polarised): 15 s (10 atoms, 7×7×7 k-mesh, 5 steps) and 80 s (20 atoms, 64 k-points, 6 steps) on 16 vCPUs (Intel Xeon).", "r²SCAN single point with band energies, 4 runs (20 atoms, spin-polarised): from 22 s (64 k-points, bands at 12 k-points) to 2.0 min (500 k-points, bands at 155 k-points) on 16 vCPUs (Intel Xeon), summing to 5.2 min.", "r²SCAN+SOC single point with band energies (20 atoms, 64 k-points, bands at 12 k-points): 38 s on 16 vCPUs (Intel Xeon).", "Together these used 3.0 vCPU-hours."]}}